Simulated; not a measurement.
{"formula": "SbNS2F6", "space_group": "C2/m", "property": "spin–orbit splittings at the band edges", "method": {"name": "r²SCAN with spin–orbit coupling", "program": "dft", "known_error": "In our tests on 11 semiconductors with no atom heavier than tellurium, r²SCAN's split-off energies were typically 5% under the measured ones (in Carrier and Wei, arXiv:cond-mat/0403409), while its gaps are usually too narrow, and its spin splittings have had only one test against measurement (Sakano et al., arXiv:1205.3005)."}, "notes": ["The bands, and so the gap, were made self-consistent with spin–orbit coupling, with no atom moved.", "The crystal has an inversion, which with time reversal keeps every level twofold, so no band's spins are split.", "Coordinates of k are in the reciprocal axes of the conventional cell.", "The remaining notes are on the crystal's structure and ground state.", "In a crystal of molecules, the gap in r²SCAN+rVV10 was typically 35 to 45% narrower than by G₀W₀ in our tests."], "structure": {"cell": {"a": 9.552, "b": 6.408, "c": 5.233, "beta": 90.51}, "sites": [["Sb", "2a", 0, 0, 0], ["N", "2d", 0, 0.5, 0.5], ["S", "4i", 0.3604, 0, 0.3705], ["F", "4i", 0.1092, 0, 0.7], ["F", "8j", 0.1181, 0.2087, 0.142]], "relaxed_in": "r²SCAN+rVV10", "starting_structure": "a calculated one from the Materials Project"}, "values": {"r²SCAN_gap_without_the_coupling_eV": 2.73, "r²SCAN_gap_with_the_coupling_eV": 2.72, "valence_top_at": "zone-boundary point k = (1, 0, 0)", "conduction_bottom_at": "near k = (0.5, 0.49, −0.49)", "valence_spin_splitting_meV": 0, "valence_spin_splitting_coefficient_α_eV_Å": 0, "conduction_spin_splitting_meV": 0, "conduction_spin_splitting_coefficient_α_eV_Å": 0}, "ground_state": {"method": "r²SCAN+rVV10", "program": "dft", "energy_above_hull_meV_per_atom": 68, "magnetic_order": "none"}, "notes_on_the_results": {"notes": ["Without the coupling, neither edge is a threefold level that lies clear of the other bands, so no split-off energy is given."]}, "run_times": {"this_property": ["r²SCAN single point, 2 runs (10 atoms): 7 s (72 k-points) and 13 s (240 k-points) on 4 vCPUs (Intel Xeon).", "r²SCAN single point with band energies, 2 runs (10 atoms, 72 k-points): 8 s (bands at 27 k-points) and 19 s (bands at 122 k-points) on 4 vCPUs.", "r²SCAN+SOC single point with band energies (10 atoms, 72 k-points, with a search for the band edges over many further k-points): 8 s on 16 vCPUs (Intel Xeon).", "Together these used 5.3 vCPU-minutes."]}}